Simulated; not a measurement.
{"formula": "Ta4VS8", "space_group": "P6_3/mmc", "property": "band gap", "method": {"name": "HSE06, without phonons or spin–orbit coupling", "program": "dft", "known_error": "In our tests HSE06 left no gap in two magnets that are measured to have one of about 1 eV or more."}, "notes": ["The calculation keeps the crystal's symmetry, so it could miss a gap that needs orbitals or charges to order, or atoms to pair.", "The remaining notes are on the crystal's structure and ground state.", "Without a U, r²SCAN can turn an insulating sulfide or selenide with moments into a metal, as r²SCAN did GaV₄S₈ in our tests, though most such metals had no gap in HSE06 either.", "r²SCAN can give a metal moments that are too large, or that the real one lacks, and can choose the wrong order."], "caution": "The crystal's structure or ground state is in some doubt; see the notes after the results.", "structure": {"cell": {"a": 6.645, "c": 12.285}, "sites": [["Ta", "2b", 0, 0, 0.25], ["Ta", "6h", 0.4951, 0.9902, 0.25], ["V", "2a", 0, 0, 0], ["S", "4f", "1/3", "2/3", 0.1209], ["S", "12k", 0.1668, 0.3336, 0.6231]], "relaxed_in": "r²SCAN", "starting_structure": "a guess, made by putting other elements into another crystal's structure, and relaxing or resizing it with learned potentials"}, "values": {"band_gap_eV": 0.0}, "ground_state": {"method": "r²SCAN", "program": "dft", "energy_above_hull_meV_per_atom": 0, "band_gap_eV": 0.0, "band_gap_with_spin_orbit_eV": 0.0, "magnetic_order": "antiferromagnetic", "kind_of_order_is_decided_in_this_method": false}, "notes_on_the_results": {"notes": ["The remaining notes are on the crystal's structure and ground state.", "The magnetic order is undecided, since the lowest states are too close to rank with confidence."]}, "run_times": {"this_property": ["HSE06 single point with band energies (52 atoms, 9 k-points, bands at 3 k-points, spin-polarised): 3.2 min on 32 vCPUs (AMD EPYC).", "PBEsol+U single point, 2 runs (52 atoms, 9 k-points, spin-polarised): 56 s to 2.7 min each on 4 vCPUs (AMD EPYC).", "PBEsol+U search for the lowest filling of the orbitals (52 atoms, 9 k-points, spin-polarised, light settings): 6.0 min on 16 vCPUs (AMD EPYC).", "HSE06 single point with band energies, with its SCF unconverged (52 atoms, 9 k-points, bands at 3 k-points, spin-polarised): 4.7 min on 32 vCPUs (AMD EPYC).", "HSE06 single point with band energies (52 atoms, 9 k-points, bands at 3 k-points, spin-polarised): 18 min on 32 vCPUs (AMD EPYC).", "Together these used 16 vCPU-hours."]}}